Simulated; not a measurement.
{"formula": "La3NiIn11", "space_group": "P4/mmm", "property": "optical response and colour of a metal", "method": {"name": "r²SCAN", "program": "dft", "known_error": "In our tests on 21 metals, its reflectance near 633 nm missed the measured one by 4 percentage points in the median, but by 19 to 28 in copper, TiN and AuAl₂, and in an earlier test by 38 in VN."}, "notes": ["The spectrum is that of independent particles, without local fields or spin–orbit coupling. The free electrons' damping isn't calculated, but taken as 0.1 eV. The transitions between bands are smeared by 0.1 eV, and their lifetimes, which would smooth peaks and dips, are left out.", "A reflectance is a flat surface's at normal incidence, and the colour is that of its mirror reflection in daylight. They and ε are means over polarisations. The film is free-standing and has that mean ε, and the sunlight is AM1.5G. The sphere is far smaller than the wavelength, and a value for a range is a mean over photon energy.", "r²SCAN misplaces the f levels of La, so the transitions from or to them are unreliable.", "The lowest plasmon is taken as the first energy at which ε₁ rises through zero with an ε₂ under 2, or under 5 if that zero is sharp. The strongest peak of energy loss can lie far higher. Over 8 eV ε₁ often grazes zero, so the plasmon can be many eV wide, and another zero could have counted. Its energy hasn't been tested against measurement."], "values": {"unscreened_plasma_energy_of_free_electrons_eV": 4.48, "least_unscreened_plasma_energy_over_polarisations_eV": 3.15, "polarisation_of_plasmon_and_onset": "across c", "lowest_plasmon_eV": 11.98, "interband_onset_eV": null, "reflectance_percent": {"450 nm": 66, "550 nm": 70, "633 nm": 70, "650 nm": 70}, "permittivity_at_633_nm": {"ε1": -16, "ε2": 26}, "interband_ε2": {"0.5 eV": 88, "0.75 eV": 49, "1 eV": 42, "1.25 eV": 40, "1.5 eV": 34, "2 eV": 25, "3 eV": 9.3, "5 eV": 7.9}, "plasmonic_quality_−ε1/ε2_at_633_nm": 0.59, "colour_CIELAB": {"L*": 87, "a*": -1, "b*": 4, "C*": 4}, "sunlight_absorbed_by_an_opaque_piece_percent": 30, "daylight_through_a_10_nm_film_percent": 20, "width_of_hyperbolic_range_eV": 0.0, "absorption_of_a_small_sphere_in_water_um2_per_um3": {"400 to 700 nm": 15, "700 to 1350 nm": 3.7}, "mean_interband_ε2_from_800_to_2500_nm": 47}, "structure": {"cell": {"a": 4.723, "c": 17.128}, "sites": [["La", "1a", 0, 0, 0], ["La", "2g", 0, 0, 0.2797], ["Ni", "1b", 0, 0, 0.5], ["In", "1c", 0.5, 0.5, 0], ["In", "2h", 0.5, 0.5, 0.281], ["In", "4i", 0, 0.5, 0.1391], ["In", "4i", 0, 0.5, 0.416]], "relaxed_in": "r²SCAN", "starting_structure": "a guess, made by putting other elements into a known structure and scaling its cell"}, "ground_state": {"method": "r²SCAN", "program": "dft", "energy_above_hull_meV_per_atom": 7, "magnetic_order": "none"}, "notes_on_the_results": {"notes": ["The free electrons' plasma energy is 4.48 eV (5.0 across c and 3.2 along c). The plasmon is given for light polarised across c, where the crystal conducts best. With the transitions between bands, the lowest plasmon lies at 11.98 eV, where that polarisation's ε₁ rises through zero and ε₂, with the free electrons' part, is 0.29.", "For light polarised across c, the ε₂ of the transitions between bands is already over 1 at 0.3 eV, the lowest energy that is looked at, so no onset is given. A clear window, in which it stays under 1 just above the plasmon, is looked for only where the plasmon lies under 5 eV.", "The absorption of a small sphere of it in water has no strong, clear peak between 0.5 and 5 eV, but rises to 68 μm² per μm³ by 5 eV. The sphere's plasmon needs ε₁ near −3.5 and a small ε₂."]}, "run_times": {"this_property": ["r²SCAN single point with independent-particle optics (15 atoms, 243 k-points, 247 bands, k·p interpolation between the k-points): 2.0 min on 4 vCPUs (AMD EPYC)."]}}